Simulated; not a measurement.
{"material": "amorphous SiO₂/largely crystalline HfO₂ with an oxide layer of 50% Ge and 50% La", "family": "dipole layers between amorphous silica and largely crystalline hafnia", "design": {"dopant": "Ge", "codopant": "La", "share": 50}, "added_cations_1e14_per_cm2": {"Ge": 3.63, "La": 3.63}, "method": "Learned potentials made this structure. NEP89 quenched the two films, and PET-MAD relaxed them, and then, with every mass set to 25 u, melted the middle of the stack at 5000 K, held it at 3200 K for 4.5 ps, cooled it to 1400 K in 9 ps and then to 100 K, and relaxed it. r²SCAN at 500 eV (PAW, Γ point, dipole correction) then relaxed it for up to 12 steps, towards 0.12 eV/Å. Atoms tagged 0 stayed where the potentials put them, and those tagged 2 moved as one body. The undoped stacks' and crystalline oxides' values were calculated beforehand in the DFT code, with the same PAW files. A threshold shift is the vacuum step of a blank, which is the same stack with a layer of HfO₂, less this stack's.", "check_against_measurements": "This method missed its check: for six elements, differences between mean shifts were 0.32 V off, where 0.25 was allowed and predicting no change gives 0.44. That supports a large change's direction, and not its size. The other quantities are unchecked. No measured shift was compared for Ge.", "limits": "There is no silicon channel, gate metal or fixed charge, and the layer was put at the interface by hand. The potentials have no explicit long-range electrostatics. PET-MAD's energies favour large dipoles more than r²SCAN's do, so it probably exaggerates differences between layers. The slab's free faces can set its gap. The melt's height is fixed by an assumed volume for each oxide, which the added thickness mostly repeats.", "note": "This is one small glass. Its step scatters from glass to glass by 0.6 to 1.2 V, depending on the layer, so only the mean of many is a prediction. A state's shares are as the DFT code divides it among the atoms, and another division would give other shares.", "zero_of_the_shifts": "The blank only adds HfO₂ to HfO₂, which should shift nothing, yet its vacuum step lies 0.26 ± 0.05 V from that of the stack with no layer, for an unknown cause. So the zero of these shifts is unsure by about that much, and those from the blank were mostly more negative than the measured ones.", "threshold_shift_of_all_cells_V": {"mean": -0.325, "standard_error": 0.071, "cells": 128, "mean_from_the_stack_with_no_layer": -0.06}, "r2SCAN": {"vacuum_step_hafnia_less_silica_eV": -2.916, "slab_gap_eV": 3.459, "highest_filled_state_shares": {"Si": 0.01, "O": 0.93, "Hf": 0.0, "Ge": 0.01, "La": 0.04}, "lowest_empty_state_shares": {"Si": 0.0, "O": 0.4, "Hf": 0.6, "Ge": 0.0, "La": 0.0}, "threshold_shift_V": 1.315, "largest_force_left_eV_per_angstrom": 0.05, "dopants": {"Ge": {"effective_coordination_number": 3.98, "oxygen_bond_angstrom": 1.759, "share_of_its_oxygens_on_Si": 0.47, "share_of_its_oxygens_on_Hf": 0.27}, "La": {"effective_coordination_number": 3.82, "oxygen_bond_angstrom": 2.326, "share_of_its_oxygens_on_Si": 0.19, "share_of_its_oxygens_on_Hf": 0.5}}, "Si_O_Si_bridges": 42, "oxygens_on_one_Si": 12, "O_O_bonds": 0}, "structure_from_the_learned_potentials": {"cell_angstrom": [10.5, 10.5, 29.0], "elements": "Si Si Si Si O Si O O O O O O O O Si O Si O O O O Si Si O Si O Si Si O Si O Si O O Si O O Si Si O Si O O O Si O Si O O O O O O O O Si O O O Si O O O O O O Si O O O Si O O O O Hf Hf Hf O O Hf O Hf O Hf O O Hf O O Hf Hf O O Hf Hf O O Hf Hf O O O O Hf O O Hf O Hf O O Hf O O O O O O O Hf O O O O Hf Hf O O O O O Hf Hf O O O O O O O O Hf Hf O Ge O Ge La Ge O O O O Ge La O O La O O La O O O O", "tags": "1011010101001010100110011001000000101001000111001101111100101101010111101222222221111221111221211111112211122121212122121112112122111222121222221111111111111111111111", "positions_angstrom": [[7.168, 10.276, 10.318], [0.029, 0.477, 6.052], [3.235, 2.513, 11.432], [1.436, 0.96, 9.749], [0.359, 4.674, 5.413], [7.297, 2.66, 10.666], [9.82, 3.483, 7.435], [0.329, 1.756, 10.663], [0.684, 6.24, 7.622], [2.665, 0.066, 18.067], [0.181, 1.954, 5.4], [3.672, 9.9, 7.704], [9.361, 7.741, 9.674], [10.15, 7.222, 5.424], [4.832, 3.802, 9.308], [7.643, 7.976, 5.502], [10.166, 6.43, 8.982], [6.54, 6.491, 7.3], [8.519, 3.264, 5.132], [5.678, 10.309, 9.652], [0.594, 5.812, 13.133], [5.299, 6.483, 8.312], [2.772, 0.63, 7.102], [5.926, 2.775, 9.844], [8.248, 3.272, 13.324], [7.267, 3.893, 7.354], [9.726, 9.904, 8.573], [0.66, 6.773, 11.807], [4.418, 3.445, 7.803], [9.18, 8.419, 5.928], [9.658, 9.838, 5.252], [4.358, 3.107, 6.233], [4.987, 6.878, 5.221], [2.139, 1.494, 8.331], [8.431, 5.108, 15.657], [1.559, 10.446, 6.26], [3.779, 9.269, 12.811], [0.732, 6.16, 5.992], [6.57, 6.749, 5.711], [5.282, 7.997, 8.806], [3.713, 6.039, 5.884], [9.44, 8.628, 7.547], [3.912, 6.239, 7.488], [2.018, 3.258, 12.273], [4.478, 9.364, 9.054], [2.09, 7.499, 11.82], [8.556, 4.02, 8.309], [9.779, 0.637, 7.496], [7.563, 9.025, 11.261], [7.568, 6.502, 11.41], [2.232, 6.563, 5.491], [8.446, 3.142, 9.635], [5.415, 5.316, 9.407], [9.879, 7.766, 12.086], [7.394, 1.129, 11.153], [8.562, 7.754, 11.124], [7.074, 5.351, 5.061], [8.817, 5.601, 8.632], [9.792, 3.068, 12.914], [9.993, 3.36, 5.823], [0.497, 5.996, 10.348], [2.732, 1.097, 10.762], [3.708, 4.437, 5.536], [0.634, 10.041, 9.405], [3.584, 1.677, 6.144], [2.078, 3.114, 18.812], [7.146, 3.866, 5.729], [3.582, 3.62, 10.303], [3.358, 9.043, 10.168], [8.315, 10.259, 9.215], [3.509, 8.272, 11.605], [5.812, 2.971, 5.499], [2.199, 5.685, 15.255], [0.676, 6.656, 23.886], [7.679, 6.655, 23.879], [4.179, 0.036, 22.408], [5.928, 2.701, 23.509], [7.678, 0.038, 22.41], [5.928, 4.172, 22.116], [9.43, 6.7, 21.923], [9.427, 2.7, 23.516], [6.594, 7.883, 13.635], [4.32, 9.331, 17.801], [4.459, 2.499, 19.246], [7.692, 9.368, 18.275], [5.929, 6.699, 21.923], [9.429, 4.172, 22.125], [3.983, 4.303, 18.612], [9.272, 8.173, 18.077], [4.075, 5.512, 20.275], [6.389, 7.953, 15.557], [7.679, 5.286, 22.406], [7.674, 3.848, 23.936], [2.864, 7.888, 17.277], [0.678, 5.288, 22.412], [7.831, 4.317, 18.63], [9.77, 3.161, 18.979], [7.596, 8.033, 19.949], [0.626, 4.549, 18.548], [2.547, 1.293, 19.646], [0.799, 8.043, 19.604], [2.343, 5.686, 18.279], [2.425, 1.452, 21.926], [2.427, 9.424, 22.125], [9.321, 1.372, 19.722], [0.685, 0.619, 20.162], [7.376, 3.544, 11.988], [0.676, 0.038, 22.412], [5.93, 1.449, 21.926], [5.937, 6.855, 19.727], [2.424, 6.703, 21.928], [7.376, 2.55, 19.389], [4.178, 5.287, 22.407], [5.933, 5.128, 18.571], [4.18, 6.653, 23.882], [4.027, 4.709, 16.694], [9.427, 9.423, 22.12], [4.179, 3.846, 23.934], [4.155, 0.213, 20.335], [5.929, 9.421, 22.119], [5.901, 1.266, 19.874], [7.694, 0.158, 20.264], [7.752, 5.55, 20.303], [0.678, 1.406, 23.887], [8.159, 4.677, 14.138], [9.417, 7.06, 19.783], [2.428, 2.7, 23.512], [4.689, 6.881, 15.433], [7.677, 9.097, 23.936], [0.675, 9.098, 23.937], [0.692, 5.483, 20.279], [0.478, 7.914, 15.407], [2.47, 7.032, 19.848], [2.427, 7.951, 23.513], [4.179, 9.095, 23.936], [0.678, 3.849, 23.939], [9.18, 0.346, 18.055], [7.678, 1.406, 23.886], [4.178, 8.042, 19.668], [4.177, 1.404, 23.881], [2.428, 4.173, 22.123], [9.427, 1.452, 21.929], [5.928, 7.949, 23.509], [9.427, 7.95, 23.509], [9.422, 5.632, 18.355], [0.598, 6.303, 14.812], [5.933, 0.159, 18.223], [0.63, 2.128, 12.404], [6.652, 1.332, 15.949], [6.118, 6.699, 12.429], [10.098, 5.202, 15.808], [7.683, 2.059, 14.196], [7.69, 6.481, 16.009], [4.291, 2.175, 12.588], [3.351, 6.388, 16.387], [4.103, 4.056, 14.162], [4.755, 7.247, 11.461], [6.014, 7.98, 17.912], [3.403, 0.429, 14.114], [1.204, 0.971, 13.55], [5.521, 5.236, 13.11], [0.584, 9.173, 17.255], [7.918, 3.907, 16.667], [4.679, 2.102, 15.32], [7.524, 9.524, 16.26], [4.822, 9.628, 15.939]]}, "structure_after_r2SCAN": {"cell_angstrom": [10.5, 10.5, 29.0], "elements": "Si Si Si Si O Si O O O O O O O O Si O Si O O O O Si Si O Si O Si Si O Si O Si O O Si O O Si Si O Si O O O Si O Si O O O O O O O O Si O O O Si O O O O O O Si O O O Si O O O O Hf Hf Hf O O Hf O Hf O Hf O O Hf O O Hf Hf O O Hf Hf O O Hf Hf O O O O Hf O O Hf O Hf O O Hf O O O O O O O Hf O O O O Hf Hf O O O O O Hf Hf O O O O O O O O Hf Hf O Ge O Ge La Ge O O O O Ge La O O La O O La O O O O", "tags": "1011010101001010100110011001000000101001000111001101111100101101010111101222222221111221111221211111112211122121212122121112112122111222121222221111111111111111111111", "positions_angstrom": [[7.151, 10.266, 10.303], [0.029, 0.477, 6.052], [3.204, 2.556, 11.409], [1.416, 0.981, 9.739], [0.359, 4.674, 5.413], [7.278, 2.646, 10.657], [9.82, 3.483, 7.435], [0.307, 1.798, 10.637], [0.684, 6.24, 7.622], [2.491, -0.0, 18.1], [0.181, 1.954, 5.4], [3.672, 9.9, 7.704], [9.351, 7.738, 9.676], [10.15, 7.222, 5.424], [4.826, 3.812, 9.301], [7.643, 7.976, 5.502], [10.163, 6.429, 8.973], [6.54, 6.491, 7.3], [8.519, 3.264, 5.132], [5.65, 10.302, 9.665], [0.507, 5.794, 13.138], [5.299, 6.483, 8.312], [2.772, 0.63, 7.102], [5.896, 2.768, 9.86], [8.226, 3.254, 13.323], [7.267, 3.893, 7.354], [9.726, 9.904, 8.573], [0.603, 6.762, 11.811], [4.418, 3.445, 7.803], [9.18, 8.419, 5.928], [9.658, 9.838, 5.252], [4.358, 3.107, 6.233], [4.987, 6.878, 5.221], [2.139, 1.494, 8.331], [8.285, 5.066, 15.685], [1.559, 10.446, 6.26], [3.752, 9.214, 12.804], [0.732, 6.16, 5.992], [6.57, 6.749, 5.711], [5.272, 7.994, 8.818], [3.713, 6.039, 5.884], [9.44, 8.628, 7.547], [3.912, 6.239, 7.488], [1.985, 3.3, 12.25], [4.46, 9.355, 9.055], [2.035, 7.484, 11.843], [8.556, 4.02, 8.309], [9.779, 0.637, 7.496], [7.534, 9.017, 11.256], [7.527, 6.493, 11.391], [2.232, 6.563, 5.491], [8.427, 3.138, 9.635], [5.428, 5.314, 9.406], [9.826, 7.757, 12.098], [7.38, 1.115, 11.147], [8.528, 7.744, 11.107], [7.074, 5.351, 5.061], [8.817, 5.601, 8.632], [9.788, 3.106, 12.951], [9.993, 3.36, 5.823], [0.47, 5.989, 10.355], [2.702, 1.124, 10.772], [3.708, 4.437, 5.536], [0.623, 10.055, 9.422], [3.584, 1.677, 6.144], [1.917, 3.066, 18.886], [7.146, 3.866, 5.729], [3.556, 3.65, 10.281], [3.324, 9.03, 10.16], [8.305, 10.248, 9.208], [3.457, 8.236, 11.585], [5.812, 2.971, 5.499], [2.039, 5.598, 15.302], [0.509, 6.615, 23.921], [7.512, 6.615, 23.914], [4.012, -0.004, 22.444], [5.761, 2.66, 23.544], [7.511, -0.002, 22.445], [5.761, 4.131, 22.152], [9.264, 6.66, 21.959], [9.26, 2.66, 23.551], [6.481, 7.825, 13.634], [4.168, 9.279, 17.796], [4.303, 2.421, 19.244], [7.523, 9.293, 18.28], [5.763, 6.659, 21.958], [9.262, 4.131, 22.16], [3.818, 4.233, 18.65], [9.126, 8.124, 18.124], [3.897, 5.448, 20.314], [6.212, 7.881, 15.535], [7.512, 5.246, 22.441], [7.507, 3.808, 23.972], [2.723, 7.809, 17.331], [0.512, 5.248, 22.447], [7.675, 4.258, 18.671], [9.606, 3.103, 19.001], [7.424, 7.968, 19.969], [0.465, 4.49, 18.577], [2.384, 1.229, 19.668], [0.641, 7.982, 19.661], [2.175, 5.623, 18.306], [2.258, 1.411, 21.962], [2.26, 9.384, 22.16], [9.148, 1.316, 19.745], [0.517, 0.573, 20.204], [7.367, 3.518, 11.989], [0.509, -0.002, 22.447], [5.763, 1.408, 21.961], [5.763, 6.805, 19.748], [2.258, 6.662, 21.963], [7.223, 2.5, 19.46], [4.011, 5.247, 22.443], [5.774, 5.065, 18.625], [4.013, 6.613, 23.917], [3.881, 4.649, 16.746], [9.26, 9.382, 22.155], [4.012, 3.806, 23.97], [3.992, 0.171, 20.38], [5.762, 9.38, 22.154], [5.741, 1.202, 19.895], [7.53, 0.1, 20.308], [7.598, 5.489, 20.345], [0.511, 1.366, 23.922], [8.06, 4.64, 14.163], [9.258, 7.005, 19.817], [2.261, 2.66, 23.547], [4.52, 6.789, 15.437], [7.51, 9.057, 23.972], [0.508, 9.058, 23.972], [0.53, 5.422, 20.317], [0.38, 7.861, 15.426], [2.313, 6.97, 19.872], [2.26, 7.91, 23.548], [4.012, 9.055, 23.971], [0.511, 3.808, 23.974], [9.002, 0.298, 18.081], [7.512, 1.365, 23.921], [4.018, 7.986, 19.721], [4.011, 1.364, 23.916], [2.261, 4.133, 22.158], [9.261, 1.411, 21.965], [5.762, 7.909, 23.544], [9.26, 7.909, 23.545], [9.26, 5.579, 18.392], [0.465, 6.249, 14.818], [5.778, 0.099, 18.247], [0.602, 2.171, 12.368], [6.629, 1.304, 15.926], [6.06, 6.663, 12.378], [9.945, 5.194, 15.849], [7.714, 2.015, 14.2], [7.5, 6.415, 16.038], [4.248, 2.217, 12.579], [3.19, 6.315, 16.419], [4.061, 4.066, 14.179], [4.689, 7.198, 11.427], [5.832, 7.918, 17.936], [3.368, 0.429, 14.022], [1.182, 0.999, 13.5], [5.481, 5.204, 13.08], [0.434, 9.121, 17.271], [7.772, 3.862, 16.701], [4.664, 2.081, 15.32], [7.362, 9.437, 16.282], [4.654, 9.548, 15.944]]}, "run_times": ["melt and quench of 2 cells with the learned potential PET-MAD, 64 runs (166 atoms): 2,904 to 7,029 s each on 4 vCPUs (AMD EPYC, Intel Xeon).", "r²SCAN relaxation, 128 runs (166 atoms): 100 to 1,535 s each on 16 vCPUs (AMD EPYC, Intel Xeon).", "HSE06 single point, 4 runs (166 atoms): 404 to 807 s each on 16 vCPUs (AMD EPYC, Intel Xeon)."]}